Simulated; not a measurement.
{"formula": "GaSbO4", "space_group": "I4_1md", "property": "relaxed structure and formation energy", "method": {"name": "r²SCAN", "program": "dft", "known_error": "On oxides and halides in our tests, it missed measured formation enthalpies by 0.07 eV per atom and volumes by 1% on average. Its competing phases and elements may have used any of our builds. Put on one zero, their energies agreed within 0.13 meV per atom in nine of ten, but about one magnetic run in fifty ended in another state."}, "notes": ["A learned potential took the relaxation's first steps, and DFT finished it. No distortion of lower symmetry was looked for, except any that an order of spins or orbitals brings, so the crystal may be unstable against one.", "The values with spin–orbit coupling rest on a further run, with no atom moved. All the others leave it out.", "The hull is built from a list of measured and predicted phases of these elements, in the same method. Most of those were relaxed by a learned potential and then loosely by DFT, which in a few left the potential's cell as it was.", "A label such as O1 counts that element's sites, in the structure's order.", "The formation energy is relative to α-Ga, rhombohedral Sb and O₂ molecules.", "The gap in r²SCAN is typically 20 to 30% too narrow, by our tests."], "structure": {"cell": {"a": 6.509, "c": 6.091}, "sites": [["Ga", "4a", 0, 0, 0], ["Sb", "4a", 0, 0, 0.4858], ["O", "8b", 0, 0.1917, 0.7418], ["O", "8b", 0, 0.1976, 0.2445]], "relaxed_in": "r²SCAN", "before_relaxation": {"source": "a calculated one from the Open Quantum Materials Database", "space_group": "I4_1md", "cell": {"a": 6.535, "c": 6.141}, "sites": [["Ga", "4a", 0, 0, 0], ["Sb", "4a", 0, 0, 0.4853], ["O", "8b", 0, 0.1913, 0.7421], ["O", "8b", 0, 0.198, 0.2435]]}}, "values": {"formation_energy_eV_per_atom": -1.797, "energy_above_hull_meV_per_atom": 0, "cohesive_energy_eV_per_atom": 4.59, "band_gap_eV": 1.73, "gap_is_direct": true, "least_direct_gap_eV": 1.73, "density_g_per_cm3": 6.58, "volume_Å3_per_atom": 10.75, "magnetic_order": "none", "formation_energy_with_spin_orbit_eV_per_atom": -1.79, "band_gap_with_spin_orbit_eV": 1.73, "least_direct_gap_with_spin_orbit_eV": 1.73, "dimensions_of_bonding": 3, "is_polar": true, "nearest_neighbours_Å": {"Sb–O": 1.95, "Ga–O": 1.97}, "neighbours": {"Ga": "6 O (4 at 1.97 and 2 at 2.01 Å) [GaO₆ octahedron, angles 77 to 101°]", "Sb": "6 O (2 at 1.95, 2 at 2.00 and 2 at 2.01 Å) [SbO₆ octahedron, angles 77 to 100°]", "O1": "2 Sb at 2.00 and 2.01 Å and 1 Ga at 2.01 Å", "O2": "1 Sb at 1.95 Å and 2 Ga at 1.97 Å"}, "shortest_distances_of_other_pairs_Å": {"Ga–Sb": 2.96, "Ga–Ga": 3.59, "Sb–Sb": 3.59}, "lowest_mixture_of_other_formulas": [{"formula": "Sb2O5", "space_group": "C2/c", "share_of_atoms": 0.583, "formation_energy_eV_per_atom": -1.415}, {"formula": "Ga2O3", "space_group": "C2/m", "share_of_atoms": 0.417, "formation_energy_eV_per_atom": -2.087, "structure_is_from": "the Materials Project"}], "energy_above_that_mixture_meV_per_atom": -102}, "measured": ["Measured on GaSbO4 (rutile, P42/mnm): density 6.54 g/cm³.", "Measured on GaSbO4 (tetragonal, P42/mnm): density 6.54 g/cm³ (powder, experimental density)."], "notes_on_the_results": {"notes": ["Through its 6 O, Ga shares edges with 2 Sb, and corners with 4 Ga (Ga–O–Ga 132°) and 4 Sb. Through its 6 O, Sb shares edges with 2 Ga, and corners with 4 Ga and 4 Sb (Sb–O–Sb 128°).", "Another structure of this formula, one from the Materials Project in space group Cmmm, lies 4 meV per atom above the crystal, which counts as a tie, and has nearly the same volume.", "The relaxed crystal is itself among the listed phases, one from OQMD.", "No moments survive from a start with parallel spins.", "The band gap is direct, at Γ."]}, "run_times": {"relaxation_and_ground_state": ["The learned potential PET-MAD, first guess at the structure, which DFT may not use (12 atoms): 16 s on 4 vCPUs (AMD EPYC).", "r²SCAN single point, 3 runs (12 atoms): from 5 s (45 k-points) to 11 s (7×7×7 k-mesh) on 4 vCPUs (AMD EPYC), summing to 26 s.", "r²SCAN relaxation (12 atoms, 4×4×4 k-mesh, 6 steps): 15 s on 4 vCPUs (AMD EPYC).", "r²SCAN single point with band energies, 2 runs (12 atoms, 4×4×4 k-mesh): 7 s (bands at 3 k-points) and 14 s (bands at 59 k-points) on 4 vCPUs (AMD EPYC).", "r²SCAN+SOC single point with band energies (12 atoms, 45 k-points, bands at 7 k-points): 15 s on 4 vCPUs (AMD EPYC).", "Together these used 6.2 vCPU-minutes."]}}